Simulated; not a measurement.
{"formula": "Li2CaCeS4", "space_group": "P2/m", "property": "Bader charges", "method": {"name": "r²SCAN, with Bader's analysis of the density", "program": "our DFT code", "known_error": "In our tests on over 100 crystals, our DFT code's and VASP's mean charges of an element differed by 0.01 e in the median, and by about 0.3 e at most, in perchlorates, where our DFT code's match a calculation with all the electrons."}, "notes": ["A Bader charge is not an oxidation state: in a salt it's usually smaller, and in an alloy it also counts how the atoms share the space.", "Our own script averages the atoms' charges, and gives any maximum of the density on a bond between two like atoms of a non-metal or metalloid to those atoms.", "The remaining notes are on the crystal's structure and ground state.", "r²SCAN leaves the 4f electron of trivalent Ce at the Fermi level, which can make an insulator a metal. A partly filled 4f shell has several states in r²SCAN, and a calculation can end in one that is up to 0.1 eV per atom above the lowest.", "The gap in r²SCAN is typically 20 to 30% too narrow, by our tests."], "caution": "The crystal's structure or ground state is in some doubt; see the notes after the results.", "values": {"mean_charges_e": {"Li": 0.91, "Ca": 1.5, "Ce": 1.96, "S": -1.32}, "mean_basin_volumes_Å3": {"Li": 4.0, "Ca": 12.9, "Ce": 18.2, "S": 32.3}}, "structure": {"cell": {"a": 6.516, "b": 4.011, "c": 6.836, "beta": 109.68}, "sites": [["Li", "1a", 0, 0, 0], ["Li", "1f", 0, 0.5, 0.5], ["Ca", "1e", 0.5, 0.5, 0], ["Ce", "1g", 0.5, 0, 0.5], ["S", "2m", 0.2502, 0, 0.7406], ["S", "2n", 0.247, 0.5, 0.2591]], "relaxed_in": "r²SCAN", "starting_structure": "a calculated one from the Alexandria database"}, "ground_state": {"method": "r²SCAN", "program": "our DFT code", "energy_above_hull_meV_per_atom": 32, "magnetic_order": "none"}, "notes_on_the_results": {"notes": ["The remaining notes are on the crystal's structure and ground state.", "Its Ce comes out tetravalent, with no moment, which is doubtful in a compound without N, O, F or Cl: in our tests Ce was trivalent in all 30 such compounds that had a gap and a measured structure, though most of their formulas ask for that. So the real crystal, if it exists, may have moments on Ce, and then a narrower gap or none, whatever the method's usual error."]}, "run_times": {"this_property": ["Our DFT code, r²SCAN single point with Bader charges (8 atoms, 240 k-points): 36 s on 4 vCPUs (Intel Xeon)."]}}